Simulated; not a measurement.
{"formula": "CsKAu2Te2", "space_group": "P-3m1", "property": "electric field gradients and quadrupole couplings", "method": {"name": "r²SCAN+rVV10", "program": "dft", "known_error": "These runs use's own PAW data, which differ from the ground state's."}, "notes": ["The gradients are for atoms at rest. Vzz is the tensor's principal value of largest size. A coupling is the size of eQVzz/h, for the isotope's tabulated quadrupole moment Q (Stone, IAEA, INDC(NDS)-0833, 2021).", "Spin–orbit coupling is left out, which can move the gradients at and beside Au and Te. In our tests it moved some heavy elements' by next to nothing, and Bi's in Bi₂Se₃ by over half."], "caution": "Some of these results are doubtful; see the notes after them.", "structure": {"cell": {"a": 4.711, "c": 10.295}, "sites": [["Cs", "1a", 0, 0, 0], ["K", "1b", 0, 0, 0.5], ["Au", "2d", "1/3", "2/3", 0.2714], ["Te", "2d", "1/3", "2/3", 0.7301]], "relaxed_in": "r²SCAN+rVV10", "starting_structure": "a calculated one from the Alexandria database"}, "values": {"sites": {"Cs": {"Vzz_1e21_V_per_m2": -6.99, "asymmetry": 0.0, "isotope": "133Cs", "quadrupole_coupling_size_MHz": 0.579, "highest_NQR_line_MHz": 0.124}, "K": {"Vzz_1e21_V_per_m2": -0.29, "asymmetry": 0.0, "isotope": "39K", "quadrupole_coupling_size_MHz": 0.426, "highest_NQR_line_MHz": 0.213}, "Au": {"Vzz_1e21_V_per_m2": 40.0, "asymmetry": 0.0, "Vzz_axis": "along c", "isotope": "197Au", "quadrupole_coupling_size_MHz": 529, "highest_NQR_line_MHz": 264}, "Te": {"Vzz_1e21_V_per_m2": -40.3, "asymmetry": 0.0}}}, "ground_state": {"method": "r²SCAN+rVV10", "program": "dft", "energy_above_hull_meV_per_atom": 12, "magnetic_order": "none"}, "notes_on_the_results": {"notes": ["By Löwdin's projections in the DFT code, Au's d orbitals hold 9.78 electrons, and dxy + dx²−y² − (dxz + dyz)/2 − dz² is −0.03, with z along the axis of Vzz. These counts move charge from anions to cations, so they compare only between sites with like neighbours, and to about 0.03 electron. A positive imbalance makes Vzz more positive, but uneven p orbitals, which aren't counted, often outweigh it.", "The gradient at Au is less sure than the known error says. Those of linear gold(I) were 11 to 38% too small, and those of square-planar gold(III) up to 1.9 mm/s off, most of all where the measured one is near zero.", "At Cs, K and Te, a coarser mesh of k-points may change the gradient by up to a quarter, or by 0.04 × 10²¹ V/m² where it is small.", "The remaining notes are on the crystal's structure and ground state.", "The ground state's bands, in r²SCAN+rVV10, touch or overlap only slightly, and that functional can close a real gap."]}, "run_times": {"this_property": ["r²SCAN+rVV10 single point with electric field gradients (6 atoms, 2,312 k-points): 54 s on 4 vCPUs (Intel Xeon).", "r²SCAN+rVV10 single point with electric field gradients on a coarser k-mesh as a check (6 atoms, 1,125 k-points): 30 s on 4 vCPUs (Intel Xeon).", "r²SCAN+rVV10 single point (6 atoms, 540 k-points): 25 s on 4 vCPUs (Intel Xeon).", "Together these used 7.3 vCPU-minutes."]}}